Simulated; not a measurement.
{"formula": "TlBS3", "space_group": "P2_1/c", "property": "band gap under pressure", "method": {"name": "r²SCAN, from cells of slightly less and more volume with the shape and atoms relaxed, at 0 K", "program": "dft", "known_error": "In our tests of r²SCAN on nine mostly stiff crystals without moments, the gap's dE/d ln V was on average 1.0 eV from the measured one and its dE/dP 7 meV per GPa, though a soft crystal's error per GPa can be many times that."}, "notes": ["The slopes leave out spin–orbit coupling, which can change them.", "The remaining notes are on the crystal's structure and ground state.", "The gap in r²SCAN is typically 20 to 30% too narrow, by our tests.", "With spin–orbit coupling a gap in r²SCAN is usually too narrow, so it needn't be nearer the real one than the gap without."], "caution": "Some of these results are doubtful; see the notes after them.", "values": {"gap_slope_with_pressure_meV_per_GPa": -44.5, "gap_slope_with_log_volume_eV": 0.91, "least_direct_gap_slope_with_log_volume_eV": 1.19, "hydrostatic_bulk_modulus_GPa": 20.4}, "structure": {"cell": {"a": 6.954, "b": 11.937, "c": 5.796, "beta": 113.43}, "sites": [["Tl", "4e", 0.2485, 0.087, 0.2737], ["B", "4e", 0.1997, 0.7298, 0.1416], ["S", "4e", 0.0347, 0.6967, 0.7973], ["S", "4e", 0.31, 0.5962, 0.3299], ["S", "4e", 0.4441, 0.6816, 0.6694]], "relaxed_in": "r²SCAN", "starting_structure": "a measured one from the Crystallography Open Database"}, "ground_state": {"method": "r²SCAN", "program": "dft", "energy_above_hull_meV_per_atom": 8, "band_gap_eV": 1.95, "band_gap_with_spin_orbit_eV": 1.84, "magnetic_order": "none"}, "notes_on_the_results": {"notes": ["With 2% less and more volume (steps of 0.02 in ln V), and the shape and atoms relaxed, the pressure changes by +0.44 and −0.38 GPa, which is a bulk modulus of 20.4 GPa. Each 1% of volume changes a by 0.34%, b by 0.45% and c by 0.14%, and the angles too.", "The r²SCAN gap changes by −18 meV when squeezed and by +19 meV when stretched, so dE/d ln V is 0.91 eV and dE/dP is −44.5 meV per GPa.", "The least direct gap changes by −24 meV when squeezed and by +24 meV when stretched, so its dE/d ln V is 1.19 eV and its dE/dP is −58.6 meV per GPa.", "A slope of under 1 eV in the volume is within the method's error, so even its sign is unsure."]}, "run_times": {"this_property": ["r²SCAN relaxation in a fixed cell, 9 runs (20 atoms, 96 k-points): from 12 s (1 step) to 51 s (7 steps) on 16 vCPUs (AMD EPYC), summing to 4.3 min.", "r²SCAN single point with band energies, 3 runs (20 atoms, 24 k-points, bands at 38 k-points): 9 to 11 s each on 16 vCPUs (AMD EPYC), summing to 29 s.", "Together these used 77 vCPU-minutes."]}}